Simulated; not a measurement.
{"formula": "SrV3O8", "space_group": "C2/m", "property": "dielectric response", "method": {"name": "r²SCAN+U (U = 1 eV on V) finite displacements for the vibrations and the Born charges, by forces and Berry phases, and HSE06 perturbation theory for the electronic permittivity, at 0 K, in its magnetic order", "program": "dft", "known_error": "In our tests of this method on magnetic insulators in which HSE06 gave a value, most of them with a U, the electronic permittivity was typically 5% from the measured one (12 crystals, whose mean errors reached 10%), and the static one typically 7% (15, many measured at room temperature, whose mean errors reached 21%)."}, "notes": ["Perturbation theory here doesn't take r²SCAN with spin, so the electronic permittivity is HSE06's, on the same structure.", "The indices and the reflectance, at normal incidence, hold well below the gap and above the vibrations, and the polarisability is by Clausius and Mossotti's relation. A single permittivity is a mean over directions, and the single index and the reflectance follow from the mean electronic permittivity. The principal indices are listed lowest first, and the birefringence is their spread.", "Tensors have x along a and y in the plane of a and b, and a Born tensor is that of the atom at its site's listed position, with a row for each direction of the field. An element's sites are numbered in the structure's order.", "The listed frequencies are harmonic, at Γ and transverse, with each degenerate set given once. Stability away from Γ wasn't calculated.", "The remaining notes are on the crystal's structure and ground state.", "r²SCAN+U can choose the wrong magnetic order, or give one to a crystal that really has none.", "A U can give moments to a compound with one d electron that really has none, as it does the metal SrVO₃, and VO₂, whose ions really pair."], "caution": "Some of these results are doubtful; see the notes after them.", "structure": {"cell": {"a": 8.429, "b": 5.587, "c": 7.197, "beta": 93.03}, "sites": [["Sr", "2a", 0, 0, 0], ["V", "2c", 0, 0, 0.5], ["V", "4i", 0.3689, 0, 0.7169], ["O", "4i", 0.2158, 0, 0.5473], ["O", "4i", 0.3, 0, 0.927], ["O", "8j", -0.0198, 0.2412, 0.697]], "relaxed_in": "r²SCAN+U (U = 1 eV on V)", "starting_structure": "a calculated one from the Open Quantum Materials Database"}, "values": {"static_permittivity": null, "electronic_permittivity": 4.12, "ionic_permittivity": null, "refractive_index": 2.03, "principal_refractive_indices": [1.905, 2.08, 2.098], "birefringence": 0.194, "reflectance_below_the_gap": 0.115, "electronic_polarisability_Å3_per_formula_unit": 20.6, "static_permittivity_tensor": null, "electronic_permittivity_tensor": [[4.37, 0, 0.14], [0, 4.33, 0], [0.14, 0, 3.66]], "born_charges_e": [{"site": "Sr", "mean": 2.74, "tensor": [[2.35, 0, 0.52], [0, 2.5, 0], [-0.46, 0, 3.36]]}, {"site": "V1", "mean": 6.52, "tensor": [[8.62, 0, -1.73], [0, 6.78, 0], [1.96, 0, 4.17]]}, {"site": "V2", "mean": 4.53, "tensor": [[4.79, 0, 1.17], [0, 5.01, 0], [-0.17, 0, 3.78]]}, {"site": "O1", "mean": -2.7, "tensor": [[-5.42, 0, -2.09], [0, -1.0, 0], [-1.94, 0, -1.68]]}, {"site": "O2", "mean": -1.66, "tensor": [[-1.31, 0, 0.44], [0, -0.8, 0], [1.07, 0, -2.86]]}, {"site": "O3", "mean": -2.4, "tensor": [[-1.77, 1.72, 0.54], [1.47, -3.93, -1.04], [0.14, -0.73, -1.5]]}], "infrared_active_frequencies_cm-1": [25, 94, 138, 147, 205, 226, 231, 282, 302, 334, 346, 417, 427, 446, 705, 719, 826, 926], "permittivity_that_each_adds": null, "other_optical_frequencies_cm-1": [122, 123, 171, 196, 243, 328, 358, 379, 399, 426, 429, 705, 735, 925, 964], "highest_polar_longitudinal_frequency_cm-1": 1003}, "ground_state": {"method": "r²SCAN+U", "program": "dft", "energy_above_hull_meV_per_atom": 10, "magnetic_order": "ferromagnetic", "kind_of_order_is_decided_in_this_method": false}, "notes_on_the_results": {"notes": ["The static permittivity is too unsure to count as a result. It rests on a polar vibration so soft, at 25 cm⁻¹, that a small error in the forces would change it by more than a fifth. As calculated, the static permittivity would be 63.5 along b, and from 9.52 to 23.8 in the plane of a and c, with a mean of 32.3. The polar vibrations' mean frequency, weighted by what each adds and taken over inverse squares, is only roughly 34 cm⁻¹.", "The lowest optical vibration's kinetic energy is 52% Sr and 42% O, and the highest one's 70% O and 30% V.", "Where the gap without exact exchange is narrow or closed, as it is here, HSE06's electronic permittivity can be far off.", "The structure's symmetry forbids piezoelectricity.", "For comparison, the crystal was relaxed again and calculated wholly in PBEsol, with a U of 2.4 eV on V. Its volume there is 0.3% smaller. That gives a mean electronic permittivity of 4.83 and no firm static one, with the lowest vibration at 24 cm⁻¹. That relaxation, and any run in PBEsol with phonons or Berry phases, count in this record's times, but not in its values.", "The remaining notes are on the crystal's structure and ground state.", "The magnetic order is undecided, since the lowest states are too close to rank with confidence.", "The gap depends on the order: in r²SCAN+U and on the same k-points, another state, with opposed spins and no net moment, has a gap that is 0.17 eV wider."]}, "run_times": {"this_property": ["r²SCAN+U finite-difference Γ-point phonons with their ground state, 2 runs (12 atoms, spin-polarised): 9.2 min (144 k-points) and 24 min (576 k-points) on 16 vCPUs (AMD EPYC).", "r²SCAN+U single point with Berry-phase polarisation, 23 runs (12 atoms, 384 k-points, spin-polarised): 50 s to 3.3 min each on 16 vCPUs (AMD EPYC), summing to 39 min.", "HSE06 single point (12 atoms, 48 k-points, spin-polarised): 2.3 min on 16 vCPUs (AMD EPYC).", "HSE06 DFPT permittivity and Born charges with their ground state (12 atoms, 48 k-points, 4×4×4 k-mesh for the field's response in a reduced basis, 288-point k-mesh for the sum of the electric susceptibility, 3×3×3 k-mesh for the exact exchange in that response, spin-polarised): 69 min on 32 vCPUs (AMD EPYC).", "PBEsol+U single point, 6 runs (12 atoms, spin-polarised): from 5 s (36 k-points, light settings) to 26 s (256 k-points) on 4 vCPUs, summing to 91 s.", "PBEsol+U search for the lowest filling of the orbitals, 2 runs (12 atoms, 18 k-points, spin-polarised, light settings): 3 to 66 s each on 4 vCPUs (Intel Xeon).", "PBEsol+U relaxation (12 atoms, 120 k-points, spin-polarised, 7 steps): 13 s on 16 vCPUs (AMD EPYC).", "PBEsol+U single point with band energies (12 atoms, 240 k-points, bands at 233 k-points, spin-polarised): 14 s on 16 vCPUs (AMD EPYC).", "PBEsol+U single point with band energies (12 atoms, 240 k-points, bands at 18 k-points, spin-polarised): 22 s on 4 vCPUs (Intel Xeon 6975P-C).", "PBEsol+U DFPT Γ-point phonons, permittivity and Born charges with their ground state (12 atoms, 144 k-points, 576-point k-mesh for the field's response in a reduced basis, 1,152-point k-mesh for the sum of the electric susceptibility, spin-polarised): 6.2 min on 16 vCPUs (AMD EPYC).", "Together these used 59 vCPU-hours."]}}